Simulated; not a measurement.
{"formula": "Sr2MnWO6", "space_group": "Fm-3m", "property": "electric field gradients and quadrupole couplings", "method": {"name": "r²SCAN+U (U = 1.7 eV on Mn and 3 eV on W)", "program": "dft", "known_error": "In our tests on 74 crystals, none a known magnet or with a U, 83 quadrupole couplings lay typically 10% from the measured ones, but small ones can be far off, and in four salts with nearly degenerate d orbitals Fe's Mössbauer splittings were mostly 1.6 to 3 times too large."}, "notes": ["The gradients are for atoms at rest. Vzz is the tensor's principal value of largest size. A coupling is the size of eQVzz/h, for the isotope's tabulated quadrupole moment Q (Stone, IAEA, INDC(NDS)-0833, 2021).", "Spin–orbit coupling is left out, which can move the gradients at and beside W. In our tests it moved some heavy elements' by next to nothing, and Bi's in Bi₂Se₃ by over half.", "We haven't compared a gradient at W with measurement, so the known error doesn't cover it.", "The gradients are those of the magnetic state, whose order, uneven filling of the orbitals or slight distortion can give a site a gradient or an asymmetry that the structure's symmetry forbids. Where it makes a site's atoms differ, the largest is given. An NQR line leaves out the hyperfine field of that order, which would split it.", "The remaining notes are on the crystal's structure and ground state.", "In our tests on oxides of divalent Mn or Ni, the gap in r²SCAN with a U was mostly too narrow, by up to 1.8 eV.", "r²SCAN+U can choose the wrong magnetic order, or give one to a crystal that really has none."], "values": {"sites": {"Sr": {"Vzz_1e21_V_per_m2": 0.0}, "Mn": {"Vzz_1e21_V_per_m2": -0.014, "asymmetry": 0.0, "isotope": "55Mn", "quadrupole_coupling_size_MHz": 0.11, "highest_NQR_line_MHz": 0.033}, "W": {"Vzz_1e21_V_per_m2": -0.045, "asymmetry": 0.0}, "O": {"Vzz_1e21_V_per_m2": 1.13, "asymmetry": 0.0, "Vzz_axis": "along ⟨100⟩ (along its bonds to Mn and W)", "isotope": "17O", "quadrupole_coupling_size_MHz": 0.702, "highest_NQR_line_MHz": 0.211}}}, "structure": {"cell": {"a": 8.054}, "sites": [["Sr", "8c", 0.25, 0.25, 0.25], ["Mn", "4a", 0, 0, 0], ["W", "4b", 0.5, 0.5, 0.5], ["O", "24e", 0.2625, 0, 0]], "relaxed_in": "r²SCAN+U (U = 1.7 eV on Mn and 3 eV on W)", "starting_structure": "a calculated one from the Materials Project"}, "ground_state": {"method": "r²SCAN+U", "program": "dft", "energy_above_hull_meV_per_atom": 28, "magnetic_order": "antiferromagnetic"}, "notes_on_the_results": {"notes": ["Among the atoms of O, Vzz lies along 3 different directions.", "By Löwdin's projections, O's p orbital along the axis of Vzz holds 1.65 electrons, and the two across it 1.68 each on average. These counts move charge from anions to cations, so they compare only between sites with like neighbours, and to about 0.03 electron. In our tests an imbalance of under 0.2 electron followed the gradient poorly.", "The remaining notes are on the crystal's structure and ground state.", "The crystal lies 28 meV per atom above another structure of this formula, a measured one (COD 1532958) in space group P2_1/c."]}, "run_times": {"this_property": ["r²SCAN+U single point with electric field gradients (20 atoms, 256 k-points, spin-polarised): 22 s on 16 vCPUs (AMD EPYC).", "r²SCAN+U single point (20 atoms, 256 k-points, spin-polarised): 23 s on 16 vCPUs (AMD EPYC).", "Together these used 12 vCPU-minutes."]}}